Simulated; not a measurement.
{"series": "Exchange of X in TiX4 with H2S, in the gas", "what_changes": "the ligand X", "about": "These values are gathered from the members' own records, and the series may have further members that aren't given here. A pair of members is compared in the methods that have both. The methods disagree on it if two put it in opposite orders, each by more than any stated margin, and it's otherwise too close to tell if one is within that margin. Signs are counted likewise. A percentage is null where the mean size is within the margin. Agreement between methods doesn't show that they're right.", "quantities": [{"quantity": "the reaction's enthalpy at 298 K, in kJ/mol", "methods_and_checks": ["Single points, in Gaussian bases, on PBE0-D3(BJ) structures, with shared vibrational and spin–orbit terms. CCSD(T) is in a triple-zeta basis, with MP2's correction to quadruple zeta. A member may never have been made. The check that follows covers only the members that are marked as within it. On 30 measured exchange enthalpies (nearly all the mean, per ligand, of replacing all of a centre's halides, methyls or hydrides with HF or water), ωB97M-V is off by a mean of 5 kJ/mol (11%), and passes the marks that were set beforehand."], "members": [{"member": "TiH4 (X = H)", "ωB97M-V": -131.2, "PBE0-D3(BJ)": -141.0, "r²SCAN-D4": -153.7, "ωB97M(2)": -147.6, "CCSD(T)": -146.0}, {"member": "TiMe4 (X = Me)", "ωB97M-V": -130.2, "PBE0-D3(BJ)": -135.8, "r²SCAN-D4": -139.7, "ωB97M(2)": -140.2, "CCSD(T)": -136.8}, {"member": "TiEt4 (X = Et)", "ωB97M-V": -138.8, "PBE0-D3(BJ)": -144.1, "r²SCAN-D4": -147.4, "ωB97M(2)": -148.0, "CCSD(T)": -143.3}, {"member": "TiF4 (X = F)", "ωB97M-V": 88.3, "PBE0-D3(BJ)": 78.4, "r²SCAN-D4": 85.8, "ωB97M(2)": 85.2, "CCSD(T)": 80.2}, {"member": "TiCl4 (X = Cl)", "ωB97M-V": 54.3, "PBE0-D3(BJ)": 51.0, "r²SCAN-D4": 54.2, "ωB97M(2)": 51.7, "CCSD(T)": 50.8}, {"member": "TiBr4 (X = Br)", "ωB97M-V": 53.1, "PBE0-D3(BJ)": 53.0, "r²SCAN-D4": 55.3, "ωB97M(2)": 58.8, "CCSD(T)": 54.6}, {"member": "TiI4 (X = I)", "ωB97M-V": 40.8, "PBE0-D3(BJ)": 45.4, "r²SCAN-D4": 45.2, "ωB97M(2)": 56.7, "CCSD(T)": 48.3}, {"member": "Ti(NMe2)4 (X = NMe2, dimethylamido)", "ωB97M-V": -34.9, "PBE0-D3(BJ)": -39.6, "r²SCAN-D4": -38.5, "ωB97M(2)": -40.0, "CCSD(T)": -32.9}, {"member": "Ti(NEtMe)4 (X = NEtMe, ethylmethylamido)", "ωB97M-V": -40.6, "PBE0-D3(BJ)": -45.9, "r²SCAN-D4": -46.0, "ωB97M(2)": -46.5}, {"member": "Ti(NEt2)4 (X = NEt2, diethylamido)", "ωB97M-V": -46.1, "PBE0-D3(BJ)": -52.9, "r²SCAN-D4": -53.2, "ωB97M(2)": -53.0}, {"member": "Ti(OMe)4 (X = OMe, methoxo)", "ωB97M-V": 32.0, "PBE0-D3(BJ)": 25.3, "r²SCAN-D4": 30.8, "ωB97M(2)": 28.0, "CCSD(T)": 30.6}, {"member": "Ti(OEt)4 (X = OEt, ethoxo)", "ωB97M-V": 31.7, "PBE0-D3(BJ)": 25.6, "r²SCAN-D4": 30.8, "ωB97M(2)": 28.2, "CCSD(T)": 32.2}, {"member": "Ti(OiPr)4 (X = OiPr, isopropoxo)", "ωB97M-V": 35.5, "PBE0-D3(BJ)": 29.0, "r²SCAN-D4": 32.7, "ωB97M(2)": 31.7}, {"member": "Ti(OtBu)4 (X = OtBu, tert-butoxo)", "ωB97M-V": 38.5, "PBE0-D3(BJ)": 30.7, "r²SCAN-D4": 34.0, "ωB97M(2)": 34.5}], "agreement": {"margin": 4.0, "all methods": {"on_each_member's_sign": {"agree": 14, "disagree": 0}, "on_each_pair's_order": {"agree": 79, "disagree": 2, "too_close_to_tell": 10}}, "PBE0-D3(BJ) against ωB97M-V": {"on_each_member's_sign": {"agree": 14, "disagree": 0}, "on_each_pair's_order": {"agree": 83, "disagree": 0, "too_close_to_tell": 8}, "mean_difference": -5.24, "mean_absolute_difference_as_percent_of_the_mean_size": 9.2, "mean_absolute_difference_in_changes_between_members_as_percent_of_their_mean_size": 4.6}, "r²SCAN-D4 against ωB97M-V": {"on_each_member's_sign": {"agree": 14, "disagree": 0}, "on_each_pair's_order": {"agree": 81, "disagree": 1, "too_close_to_tell": 9}, "mean_difference": -4.44, "mean_absolute_difference_as_percent_of_the_mean_size": 8.4, "mean_absolute_difference_in_changes_between_members_as_percent_of_their_mean_size": 8.0}, "ωB97M(2) against ωB97M-V": {"on_each_member's_sign": {"agree": 14, "disagree": 0}, "on_each_pair's_order": {"agree": 81, "disagree": 1, "too_close_to_tell": 9}, "mean_difference": -3.78, "mean_absolute_difference_as_percent_of_the_mean_size": 10.7, "mean_absolute_difference_in_changes_between_members_as_percent_of_their_mean_size": 8.8}, "CCSD(T) against ωB97M-V": {"on_each_member's_sign": {"agree": 10, "disagree": 0}, "on_each_pair's_order": {"agree": 40, "disagree": 0, "too_close_to_tell": 5}, "mean_difference": -2.74, "mean_absolute_difference_as_percent_of_the_mean_size": 6.9, "mean_absolute_difference_in_changes_between_members_as_percent_of_their_mean_size": 7.3}}}, {"quantity": "the saddle point's enthalpy over the separate reactants at 298 K, in kJ/mol", "methods_and_checks": ["Single points, in Gaussian bases, on PBE0-D3(BJ) structures, with shared vibrational and spin–orbit terms. CCSD(T) is in a triple-zeta basis, with MP2's correction to quadruple zeta. A member may never have been made. The check that follows covers only the members that are marked as within it. A check on 9 measured activation energies (of β-hydride elimination from alkyls of B, Al and Ga, and of the decay of SiH4, Si2H6 and GeH4) missed its marks, as only 5 gave a saddle in PBE0. With ωB97M-V added for such saddles, 9 of the same cases give one, and ωB97M-V is off by a mean of 10 kJ/mol (6.3%), and most on Si2H6, whose saddle lies under its products. Its changes between like molecules are 83% off, and too few are clear for a verdict. Any complex of the two reactants isn't calculated here. Where a Lewis acid meets a base such as NH3 or H2O, the barrier from their complex can be higher by 100 kJ/mol or more."], "members": [{"member": "TiH4 (X = H)", "note": "PBE0-D3(BJ) gave no saddle here that could be followed down to both sides, so for this barrier the structures and vibrations of the saddle and the reactants are ωB97M-V's. The saddle lies below the separate reactants, which first bind to each other. ", "ωB97M-V": -24.7, "PBE0-D3(BJ)": -45.8, "r²SCAN-D4": -50.1, "ωB97M(2)": -35.1, "CCSD(T)": -36.1}, {"member": "TiMe4 (X = Me)", "ωB97M-V": 44.6, "PBE0-D3(BJ)": 25.8, "r²SCAN-D4": 25.4, "ωB97M(2)": 39.0, "CCSD(T)": 36.3}, {"member": "TiEt4 (X = Et)", "ωB97M-V": 31.2, "PBE0-D3(BJ)": 12.1, "r²SCAN-D4": 11.4, "ωB97M(2)": 24.8, "CCSD(T)": 22.4}, {"member": "TiF4 (X = F)", "note": "In enthalpy the saddle lies below the separate products, so parting those takes more than this barrier.", "ωB97M-V": 84.1, "PBE0-D3(BJ)": 70.3, "r²SCAN-D4": 64.2, "ωB97M(2)": 83.4, "CCSD(T)": 82.1}, {"member": "TiCl4 (X = Cl)", "ωB97M-V": 91.8, "PBE0-D3(BJ)": 71.3, "r²SCAN-D4": 71.4, "ωB97M(2)": 90.5, "CCSD(T)": 91.2}, {"member": "TiBr4 (X = Br)", "ωB97M-V": 93.4, "PBE0-D3(BJ)": 71.8, "r²SCAN-D4": 73.7, "ωB97M(2)": 96.5, "CCSD(T)": 93.1}, {"member": "TiI4 (X = I)", "ωB97M-V": 89.9, "PBE0-D3(BJ)": 66.1, "r²SCAN-D4": 68.9, "ωB97M(2)": 98.3, "CCSD(T)": 90.3}, {"member": "Ti(NMe2)4 (X = NMe2, dimethylamido)", "ωB97M-V": 5.1, "PBE0-D3(BJ)": -10.5, "r²SCAN-D4": -12.6, "ωB97M(2)": 2.0, "CCSD(T)": 0.8}, {"member": "Ti(NEtMe)4 (X = NEtMe, ethylmethylamido)", "ωB97M-V": 10.0, "PBE0-D3(BJ)": -5.4, "r²SCAN-D4": -7.9, "ωB97M(2)": 7.4}, {"member": "Ti(NEt2)4 (X = NEt2, diethylamido)", "ωB97M-V": 5.9, "PBE0-D3(BJ)": -9.5, "r²SCAN-D4": -12.0, "ωB97M(2)": 3.4}, {"member": "Ti(OMe)4 (X = OMe, methoxo)", "note": "In enthalpy the saddle lies below the separate products, so parting those takes more than this barrier.", "ωB97M-V": 31.3, "PBE0-D3(BJ)": 17.8, "r²SCAN-D4": 13.2, "ωB97M(2)": 27.0, "CCSD(T)": 25.9}, {"member": "Ti(OEt)4 (X = OEt, ethoxo)", "note": "In enthalpy the saddle lies below the separate products, so parting those takes more than this barrier.", "ωB97M-V": 27.1, "PBE0-D3(BJ)": 14.8, "r²SCAN-D4": 10.0, "ωB97M(2)": 23.2, "CCSD(T)": 23.4}, {"member": "Ti(OiPr)4 (X = OiPr, isopropoxo)", "note": "In enthalpy the saddle lies below the separate products, so parting those takes more than this barrier.", "ωB97M-V": 31.6, "PBE0-D3(BJ)": 19.8, "r²SCAN-D4": 14.9, "ωB97M(2)": 27.3}, {"member": "Ti(OtBu)4 (X = OtBu, tert-butoxo)", "note": "In enthalpy the saddle lies below the separate products, so parting those takes more than this barrier.", "ωB97M-V": 35.2, "PBE0-D3(BJ)": 22.3, "r²SCAN-D4": 20.3, "ωB97M(2)": 32.6}], "agreement": {"margin": 4.0, "all methods": {"on_each_member's_sign": {"agree": 11, "disagree": 3}, "on_each_pair's_order": {"agree": 74, "disagree": 2, "too_close_to_tell": 15}}, "PBE0-D3(BJ) against ωB97M-V": {"on_each_member's_sign": {"agree": 11, "disagree": 3}, "on_each_pair's_order": {"agree": 75, "disagree": 1, "too_close_to_tell": 15}, "mean_difference": -16.8, "mean_absolute_difference_as_percent_of_the_mean_size": 38.9, "mean_absolute_difference_in_changes_between_members_as_percent_of_their_mean_size": 10.8}, "r²SCAN-D4 against ωB97M-V": {"on_each_member's_sign": {"agree": 11, "disagree": 3}, "on_each_pair's_order": {"agree": 79, "disagree": 0, "too_close_to_tell": 12}, "mean_difference": -19.0, "mean_absolute_difference_as_percent_of_the_mean_size": 43.9, "mean_absolute_difference_in_changes_between_members_as_percent_of_their_mean_size": 6.3}, "ωB97M(2) against ωB97M-V": {"on_each_member's_sign": {"agree": 12, "disagree": 0, "too_close_to_tell": 2}, "on_each_pair's_order": {"agree": 78, "disagree": 0, "too_close_to_tell": 13}, "mean_difference": -2.59, "mean_absolute_difference_as_percent_of_the_mean_size": 9.8, "mean_absolute_difference_in_changes_between_members_as_percent_of_their_mean_size": 11.1}, "CCSD(T) against ωB97M-V": {"on_each_member's_sign": {"agree": 9, "disagree": 0, "too_close_to_tell": 1}, "on_each_pair's_order": {"agree": 39, "disagree": 0, "too_close_to_tell": 6}, "mean_difference": -4.44, "mean_absolute_difference_as_percent_of_the_mean_size": 8.6, "mean_absolute_difference_in_changes_between_members_as_percent_of_their_mean_size": 10.0}}}]}